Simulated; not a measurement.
{"formula": "Pt2AgZn2", "space_group": "P4/mbm", "property": "optical response and colour of a metal", "method": {"name": "r²SCAN", "program": "dft", "known_error": "In our tests on 21 metals, its reflectance near 633 nm missed the measured one by 4 percentage points in the median, but by 19 to 28 in copper, TiN and AuAl₂, and in an earlier test by 38 in VN."}, "notes": ["The spectrum is that of independent particles, without local fields or spin–orbit coupling. The free electrons' damping isn't calculated, but taken as 0.1 eV. The transitions between bands are smeared by 0.1 eV, and their lifetimes, which would smooth peaks and dips, are left out.", "A reflectance is a flat surface's at normal incidence, and the colour is that of its mirror reflection in daylight. They and ε are means over polarisations. The film is free-standing and has that mean ε, and the sunlight is AM1.5G. The sphere is far smaller than the wavelength, and a value for a range is a mean over photon energy.", "r²SCAN puts the filled d bands of Ag too high, so any transitions from them begin too low, in a true metal by some tenths of an eV.", "The lowest plasmon is taken as the first energy at which ε₁ rises through zero with an ε₂ under 2, or under 5 if that zero is sharp."], "structure": {"cell": {"a": 7.406, "c": 2.827}, "sites": [["Pt", "4g", 0.1387, 0.6387, 0], ["Ag", "2a", 0, 0, 0], ["Zn", "4h", 0.3408, 0.8408, 0.5]], "relaxed_in": "r²SCAN", "starting_structure": "a calculated one from the Alexandria database"}, "values": {"unscreened_plasma_energy_of_free_electrons_eV": 6.5, "least_unscreened_plasma_energy_over_polarisations_eV": 6.12, "polarisation_of_plasmon_and_onset": "along c", "lowest_plasmon_eV": null, "interband_onset_eV": null, "reflectance_percent": {"450 nm": 55, "550 nm": 57, "633 nm": 64, "650 nm": 65}, "permittivity_at_633_nm": {"ε1": -10, "ε2": 13}, "interband_ε2": {"0.5 eV": 50, "0.75 eV": 33, "1 eV": 30, "1.25 eV": 24, "1.5 eV": 18, "2 eV": 12, "3 eV": 8.8, "5 eV": 5.1}, "plasmonic_quality_−ε1/ε2_at_633_nm": 0.79, "colour_CIELAB": {"L*": 81, "a*": 3, "b*": 3, "C*": 5}, "sunlight_absorbed_by_an_opaque_piece_percent": 32, "daylight_through_a_10_nm_film_percent": 34, "width_of_hyperbolic_range_eV": 0.0, "absorption_of_a_small_sphere_in_water_um2_per_um3": {"400 to 700 nm": 22, "700 to 1350 nm": 4.9}, "mean_interband_ε2_from_800_to_2500_nm": 29}, "ground_state": {"method": "r²SCAN", "program": "dft", "energy_above_hull_meV_per_atom": 83, "magnetic_order": "none"}, "notes_on_the_results": {"notes": ["The free electrons' plasma energy is 6.50 eV (6.1 across c and 7.2 along c). The plasmon is given for light polarised along c, where the crystal conducts best. That polarisation's ε₁ first rises through zero at 2.15 eV, but with an ε₂ of 10 that is too damped to count as a plasmon. That polarisation has no plasmon up to 24 eV.", "For light polarised along c, the ε₂ of the transitions between bands is already over 1 at 0.3 eV, the lowest energy that is looked at, so no onset is given.", "At 633 nm, by axis, ε is −14 + 14i across c and −2.5 + 10i along c. Depending on the polarisation, it reflects 72% across c and 48% along c, a contrast of 24 points.", "The absorption of a small sphere of it in water has no strong, clear peak between 0.5 and 5 eV, but rises to 73 μm² per μm³ by 5 eV. The sphere's plasmon needs ε₁ near −3.5 and a small ε₂.", "From 6.18 eV to 8 eV, the highest that is looked at, ε₁ is negative for one polarisation and positive for another, and that is the widest of several such stretches. But to count as hyperbolic it has to be larger in size than ε₂ in both, and no such range is 0.05 eV wide. Within that stretch it comes nearest at 6.58 eV, where ε is 0.80 + 4.6i across c and −1.1 + 6.3i along c."]}, "run_times": {"this_property": ["r²SCAN single point with independent-particle optics (10 atoms, 400 k-points, 200-point k-mesh for the optics, 150 bands, k·p interpolation between the k-points): 97 s on 4 vCPUs (Intel Xeon)."]}}